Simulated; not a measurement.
{"formula": "AlC4N2H4Br3", "space_group": "C2/c", "property": "phonon spectrum", "method": {"name": "harmonic phonons by finite displacements in r²SCAN+rVV10", "program": "The DFT code for the forces and phonopy 4.13 for the interpolation, with our own scripts for the force constants and sums", "known_error": "In our tests of r²SCAN on insulators without moments, the highest optical frequency at Γ, without any longitudinal shift, was typically 1.3% from the measured one (91 crystals) and the entropy at 298 K 1.2% (62), with nine in ten within about 6 and 4%, but one soft polar mode was 30% too low."}, "notes": ["The force constants are from frozen waves at 6 distinct wavevectors, on a superlattice that is at least 12 Å across.", "The LO–TO splitting is from Born charges and ε∞ found by perturbation theory with r²SCAN.", "The sums over the modes are given whether or not the crystal survives to each temperature, and leave out anharmonicity and thermal expansion.", "An instability between the calculated wavevectors could be missed, as could a weak one to a uniform strain.", "The Debye temperature is that of a Debye spectrum with the same mean frequency, and can lie far from the usual one, which rests on the sound waves.", "The dispersion's lines are in the reciprocal axes of the conventional cell, and run from Γ up to the wave that doubles the primitive cell. A point with * is interpolated, which is least sure for the lowest branches, and can make a real mode imaginary. At ζ = 0 the longitudinal modes have their shift for that direction.", "Wavevectors q are in the reciprocal axes of the conventional cell.", "The remaining notes are on the crystal's structure and ground state.", "The gap in r²SCAN+rVV10 is typically 20 to 30% too narrow, by our tests."], "caution": "Some of these results are doubtful; see the notes after them.", "structure": {"cell": {"a": 11.09, "b": 6.696, "c": 11.673, "beta": 103.91}, "sites": [["Al", "4e", 0, 0.2142, 0.25], ["C", "8f", 0.1691, 0.0998, 0.4857], ["C", "8f", 0.2361, 0.384, 0.4131], ["N", "8f", 0.1548, 0.2331, 0.3981], ["H", "8f", 0.1051, 0.0245, 0.9746], ["H", "8f", 0.2258, 0.4943, 0.3438], ["Br", "4e", 0, 0.8666, 0.25], ["Br", "8f", 0.1141, 0.3655, 0.1291]], "relaxed_in": "r²SCAN+rVV10", "starting_structure": "a measured one from the Crystallography Open Database"}, "values": {"has_imaginary_modes": false, "highest_frequency_cm-1": 3211, "optical_frequencies_at_gamma_cm-1": [37, 49, 50, 52, 54, 68, 76, 77, 78, 83, 89, 91, 102, 127, 133, 148, 149, 170, 174, 176, 186, 194, 233, 255, 258, 265, 272, 280, 294, 364, 364, 402, 407, 414, 431, 504, 504, 668, 676, 715, 715, 766, 767, 830, 830, 920, 920, 1003, 1004, 1004, 1005, 1053, 1054, 1080, 1081, 1125, 1125, 1141, 1143, 1244, 1249, 1255, 1257, 1356, 1358, 1439, 1440, 1514, 1514, 1547, 1548, 1648, 1648, 3199, 3200, 3201, 3201, 3207, 3208, 3210, 3211], "frequencies_at_zone_boundary_cm-1": {"q = (0, 0, 1/2)": [23, 23, 24, 24, 50, 50, 64, 64, 70, 70, 81, 81, 83, 83, 89, 89, 129, 129, 153, 153, 170, 170, 183, 183, 211, 211, 258, 258, 269, 269, 298, 298, 364, 364, 408, 408, 425, 425, 507, 507, 672, 672, 715, 715, 767, 767, 831, 831, 920, 920, 1004, 1004, 1005, 1005, 1053, 1053, 1083, 1083, 1125, 1125, 1143, 1143, 1246, 1246, 1256, 1256, 1357, 1357, 1440, 1440, 1515, 1515, 1548, 1548, 1648, 1648, 3199, 3199, 3201, 3201, 3208, 3208, 3210, 3210], "q = (1/2, 1/2, 1/2)": [24, 30, 31, 37, 46, 57, 58, 64, 68, 72, 75, 78, 78, 88, 90, 102, 118, 130, 145, 153, 170, 172, 176, 184, 195, 234, 255, 257, 265, 272, 280, 295, 363, 372, 409, 420, 424, 430, 506, 515, 669, 674, 714, 716, 765, 768, 833, 843, 909, 918, 996, 1002, 1006, 1010, 1053, 1054, 1080, 1081, 1124, 1127, 1140, 1142, 1246, 1252, 1255, 1256, 1357, 1359, 1439, 1440, 1514, 1514, 1547, 1548, 1648, 1650, 3199, 3200, 3201, 3201, 3207, 3208, 3210, 3211], "q = (1/2, 1/2, 0)": [29, 33, 39, 40, 55, 59, 60, 62, 69, 70, 74, 78, 79, 86, 87, 93, 120, 127, 147, 156, 170, 173, 179, 183, 207, 209, 256, 257, 269, 269, 290, 292, 363, 372, 416, 420, 421, 426, 506, 514, 671, 672, 715, 716, 765, 768, 833, 843, 909, 918, 996, 1003, 1006, 1010, 1053, 1054, 1080, 1081, 1125, 1126, 1141, 1141, 1246, 1250, 1256, 1256, 1357, 1359, 1439, 1440, 1514, 1514, 1548, 1548, 1648, 1649, 3199, 3200, 3201, 3201, 3207, 3208, 3210, 3211], "q = (1, 0, 0)": [36, 40, 43, 47, 48, 56, 59, 60, 64, 69, 70, 82, 84, 86, 91, 102, 120, 123, 143, 157, 169, 170, 179, 180, 196, 235, 253, 255, 266, 271, 279, 294, 373, 374, 407, 413, 422, 425, 505, 515, 670, 674, 713, 713, 764, 765, 840, 842, 911, 915, 994, 994, 1011, 1013, 1053, 1053, 1081, 1082, 1122, 1125, 1140, 1142, 1246, 1255, 1256, 1256, 1358, 1358, 1437, 1439, 1513, 1514, 1547, 1548, 1649, 1650, 3200, 3200, 3201, 3201, 3207, 3207, 3210, 3211], "q = (1, 0, 1/2)": [39, 39, 50, 50, 57, 57, 59, 59, 67, 67, 78, 78, 83, 83, 90, 90, 123, 123, 150, 150, 173, 173, 180, 180, 208, 208, 254, 254, 269, 269, 289, 289, 373, 373, 414, 414, 420, 420, 511, 511, 672, 672, 713, 713, 764, 764, 841, 841, 913, 913, 994, 994, 1012, 1012, 1053, 1053, 1081, 1081, 1124, 1124, 1141, 1141, 1251, 1251, 1256, 1256, 1358, 1358, 1438, 1438, 1514, 1514, 1547, 1547, 1649, 1649, 3200, 3200, 3201, 3201, 3207, 3207, 3211, 3211]}, "dispersion_cm-1": {"(ζ, 0, 0)": {"ζ = 0": [0, 0, 0, 37, 49, 50, 52, 54, 69, 76, 77, 78, 85, 89, 91, 102, 127, 133, 148, 151, 174, 176, 176, 190, 194, 233, 255, 259, 265, 272, 280, 316, 364, 364, 402, 414, 414, 431, 504, 507, 668, 676, 715, 715, 766, 767, 830, 830, 920, 920, 1003, 1004, 1004, 1005, 1053, 1054, 1081, 1083, 1125, 1125, 1142, 1143, 1244, 1249, 1255, 1257, 1356, 1358, 1439, 1440, 1514, 1514, 1547, 1548, 1648, 1648, 3199, 3200, 3201, 3201, 3207, 3208, 3210, 3211], "ζ = 1/2*": [25, 34, 43, 47, 52, 54, 59, 61, 66, 67, 76, 80, 84, 87, 88, 92, 123, 127, 149, 157, 170, 173, 180, 184, 206, 212, 256, 256, 269, 269, 288, 301, 369, 369, 411, 412, 419, 422, 506, 511, 671, 672, 714, 714, 765, 765, 835, 836, 916, 918, 997, 998, 1009, 1010, 1053, 1053, 1081, 1082, 1123, 1125, 1141, 1142, 1245, 1253, 1255, 1256, 1357, 1358, 1438, 1440, 1514, 1514, 1547, 1548, 1648, 1649, 3199, 3200, 3201, 3201, 3207, 3207, 3210, 3211], "ζ = 1": [36, 40, 43, 47, 48, 56, 59, 60, 64, 69, 70, 82, 84, 86, 91, 102, 120, 123, 143, 157, 169, 170, 179, 180, 196, 235, 253, 255, 266, 271, 279, 294, 373, 374, 407, 413, 422, 425, 505, 515, 670, 674, 713, 713, 764, 765, 840, 842, 911, 915, 994, 994, 1011, 1013, 1053, 1053, 1081, 1082, 1122, 1125, 1140, 1142, 1246, 1255, 1256, 1256, 1358, 1358, 1437, 1439, 1513, 1514, 1547, 1548, 1649, 1650, 3200, 3200, 3201, 3201, 3207, 3207, 3210, 3211]}, "(0, ζ, 0)": {"ζ = 0": [0, 0, 0, 37, 49, 51, 52, 54, 68, 76, 77, 78, 83, 91, 93, 102, 127, 133, 148, 149, 170, 174, 176, 186, 194, 233, 255, 259, 265, 272, 280, 294, 364, 364, 407, 414, 422, 431, 504, 510, 668, 676, 715, 715, 766, 767, 830, 831, 920, 920, 1003, 1004, 1004, 1005, 1053, 1054, 1080, 1082, 1125, 1125, 1141, 1143, 1244, 1249, 1255, 1257, 1356, 1358, 1439, 1445, 1514, 1514, 1547, 1548, 1648, 1648, 3199, 3200, 3201, 3201, 3208, 3208, 3210, 3211], "ζ = 1/2*": [24, 32, 39, 47, 49, 50, 57, 62, 64, 68, 73, 79, 82, 83, 94, 102, 122, 124, 147, 153, 171, 172, 176, 184, 195, 234, 254, 257, 265, 272, 277, 298, 367, 368, 411, 418, 426, 429, 509, 510, 669, 674, 715, 716, 766, 766, 837, 839, 914, 915, 998, 999, 1009, 1009, 1053, 1053, 1080, 1080, 1124, 1127, 1140, 1142, 1247, 1250, 1256, 1256, 1357, 1359, 1439, 1440, 1514, 1514, 1547, 1548, 1648, 1650, 3199, 3199, 3201, 3201, 3207, 3207, 3211, 3211], "ζ = 1": [36, 40, 43, 47, 48, 56, 59, 60, 64, 69, 70, 82, 84, 86, 91, 102, 120, 123, 143, 157, 169, 170, 179, 180, 196, 235, 253, 255, 266, 271, 279, 294, 373, 374, 407, 413, 422, 425, 505, 515, 670, 674, 713, 713, 764, 765, 840, 842, 911, 915, 994, 994, 1011, 1013, 1053, 1053, 1081, 1082, 1122, 1125, 1140, 1142, 1246, 1255, 1256, 1256, 1358, 1358, 1437, 1439, 1513, 1514, 1547, 1548, 1649, 1650, 3200, 3200, 3201, 3201, 3207, 3207, 3210, 3211]}, "(0, 0, ζ)": {"ζ = 0": [0, 0, 0, 37, 50, 50, 52, 54, 68, 76, 77, 78, 84, 89, 91, 102, 127, 133, 148, 150, 172, 174, 176, 194, 194, 233, 255, 259, 265, 272, 280, 311, 364, 364, 402, 414, 420, 431, 504, 509, 668, 676, 715, 715, 766, 767, 830, 831, 920, 920, 1003, 1004, 1004, 1005, 1053, 1054, 1081, 1084, 1125, 1125, 1143, 1144, 1244, 1249, 1255, 1257, 1356, 1358, 1439, 1440, 1515, 1515, 1547, 1548, 1648, 1648, 3199, 3200, 3201, 3201, 3207, 3208, 3210, 3211], "ζ = 1/4*": [11, 13, 32, 33, 43, 49, 53, 60, 68, 78, 79, 79, 86, 87, 88, 96, 128, 132, 151, 151, 171, 172, 178, 189, 201, 225, 257, 258, 267, 272, 286, 308, 364, 364, 404, 413, 422, 429, 505, 509, 670, 675, 715, 715, 766, 767, 830, 831, 920, 920, 1003, 1004, 1004, 1005, 1053, 1053, 1082, 1084, 1125, 1125, 1143, 1144, 1245, 1249, 1255, 1256, 1357, 1358, 1440, 1440, 1515, 1515, 1548, 1548, 1648, 1648, 3199, 3199, 3201, 3201, 3207, 3208, 3210, 3210], "ζ = 1/2": [23, 23, 24, 24, 50, 50, 64, 64, 70, 70, 81, 81, 83, 83, 89, 89, 129, 129, 153, 153, 170, 170, 183, 183, 211, 211, 258, 258, 269, 269, 298, 298, 364, 364, 408, 408, 425, 425, 507, 507, 672, 672, 715, 715, 767, 767, 831, 831, 920, 920, 1004, 1004, 1005, 1005, 1053, 1053, 1083, 1083, 1125, 1125, 1143, 1143, 1246, 1246, 1256, 1256, 1357, 1357, 1440, 1440, 1515, 1515, 1548, 1548, 1648, 1648, 3199, 3199, 3201, 3201, 3208, 3208, 3210, 3210]}}, "density_of_states": {"bin_width_cm-1": 200, "percent_of_modes": [29, 11, 7, 7, 6, 13, 7, 7, 2, 0, 0, 0, 0, 0, 0, 2, 7]}, "mean_frequency_cm-1": 881, "mean_frequency_by_element_cm-1": {"Al": 337, "C": 862, "N": 750, "H": 1685, "Br": 104}, "debye_temperature_of_the_mean_frequency_K": 1691, "widest_gap_cm-1": 1549, "branch_groups": [{"branches": 16, "range_cm-1": [0, 102], "kinetic_energy_percent": {"Br": 77, "C": 13}}, {"branches": 2, "range_cm-1": [118, 133], "kinetic_energy_percent": {"Br": 63, "C": 26}}, {"branches": 2, "range_cm-1": [143, 159], "kinetic_energy_percent": {"C": 47, "Br": 30, "N": 16}}, {"branches": 6, "range_cm-1": [169, 235], "kinetic_energy_percent": {"Br": 49, "C": 28, "N": 14}}, {"branches": 2, "range_cm-1": [253, 259], "kinetic_energy_percent": {"N": 49, "C": 31, "Br": 10}}, {"branches": 4, "range_cm-1": [265, 328], "kinetic_energy_percent": {"Al": 38, "C": 30, "N": 20}}, {"branches": 2, "range_cm-1": [363, 374], "kinetic_energy_percent": {"C": 65, "H": 35}}, {"branches": 4, "range_cm-1": [402, 431], "kinetic_energy_percent": {"Al": 82, "Br": 11}}, {"branches": 2, "range_cm-1": [503, 516], "kinetic_energy_percent": {"N": 68, "C": 15, "H": 11}}, {"branches": 2, "range_cm-1": [668, 676], "kinetic_energy_percent": {"N": 59, "C": 35}}, {"branches": 2, "range_cm-1": [713, 716], "kinetic_energy_percent": {"C": 86}}, {"branches": 2, "range_cm-1": [764, 768], "kinetic_energy_percent": {"C": 42, "N": 40, "H": 18}}, {"branches": 2, "range_cm-1": [830, 843], "kinetic_energy_percent": {"H": 82, "C": 14}}, {"branches": 2, "range_cm-1": [909, 920], "kinetic_energy_percent": {"H": 79, "C": 21}}, {"branches": 4, "range_cm-1": [994, 1013], "kinetic_energy_percent": {"H": 70, "C": 30}}, {"branches": 2, "range_cm-1": [1053, 1054], "kinetic_energy_percent": {"C": 62, "N": 30}}, {"branches": 2, "range_cm-1": [1080, 1085], "kinetic_energy_percent": {"N": 52, "C": 37, "H": 11}}, {"branches": 2, "range_cm-1": [1122, 1127], "kinetic_energy_percent": {"H": 56, "C": 31, "N": 13}}, {"branches": 2, "range_cm-1": [1140, 1145], "kinetic_energy_percent": {"C": 49, "H": 46}}, {"branches": 4, "range_cm-1": [1244, 1257], "kinetic_energy_percent": {"H": 43, "C": 36, "N": 21}}, {"branches": 2, "range_cm-1": [1356, 1359], "kinetic_energy_percent": {"H": 81, "N": 17}}, {"branches": 2, "range_cm-1": [1437, 1445], "kinetic_energy_percent": {"H": 45, "C": 44, "N": 12}}, {"branches": 2, "range_cm-1": [1513, 1515], "kinetic_energy_percent": {"H": 47, "C": 43, "N": 11}}, {"branches": 2, "range_cm-1": [1547, 1548], "kinetic_energy_percent": {"C": 51, "N": 42}}, {"branches": 2, "range_cm-1": [1648, 1650], "kinetic_energy_percent": {"C": 77, "H": 13, "N": 10}}, {"branches": 8, "range_cm-1": [3199, 3211], "kinetic_energy_percent": {"H": 91}}], "zero_point_energy_meV_per_atom": 163.9, "vibrational_free_energy_meV_per_atom": {"50 K": 163, "100 K": 161, "200 K": 150, "298 K": 135, "600 K": 62, "1000 K": -76}, "vibrational_entropy_J_per_K_mol_atoms": {"50 K": 3.1, "100 K": 7.0, "200 K": 13.0, "298 K": 17.5, "600 K": 28.1, "1000 K": 37.9}, "isochoric_heat_capacity_J_per_K_mol_atoms": {"50 K": 4.3, "100 K": 7.1, "200 K": 10.2, "298 K": 12.6, "600 K": 17.7, "1000 K": 20.8}, "isochoric_specific_heat_at_298_K_J_per_g_K": 0.507, "mean_on_site_force_constant_N_per_m": {"Al": 205, "C": 828, "N": 651, "H": 234, "Br": 79}, "rms_displacement_along_one_axis_at_298_K_Å": {"Al": 0.135, "C": 0.165, "N": 0.143, "H": 0.242, "Br": 0.171}, "rms_displacement_along_one_axis_at_0_K_Å": {"Al": 0.054, "C": 0.069, "N": 0.061, "H": 0.141, "Br": 0.056}, "rms_displacement_by_axis_at_298_K_Å": {"Al": {"a": 0.131, "b": 0.143, "c": 0.136}, "C": {"a": 0.176, "b": 0.174, "c": 0.158}, "N": {"a": 0.136, "b": 0.159, "c": 0.14}, "H": {"a": 0.28, "b": 0.238, "c": 0.233}, "Br": {"a": 0.179, "b": 0.175, "c": 0.167}}}, "ground_state": {"method": "r²SCAN+rVV10", "program": "dft", "energy_above_hull_meV_per_atom": 199, "magnetic_order": "none"}, "notes_on_the_results": {"notes": ["The optical frequencies at Γ are without the shift of the longitudinal modes, which takes none above the highest.", "The zone's boundary is listed only where a wave doubles the cell. The softest mode there has 76% of its kinetic energy on Br.", "The displacements are rough, since they rest on long waves that slide layers, chains or molecules past one another."]}, "run_times": {"this_property": ["r²SCAN+rVV10 single point, 195 runs: from 7 s (28 atoms, 64 k-points) to 36 s (56 atoms, 32 k-points) on 16 vCPUs, summing to 71 min.", "r²SCAN DFPT permittivity and Born charges with their ground state (28 atoms, 42 k-points, further k-points of its own for the field's response): 18 s on 16 vCPUs (AMD EPYC).", "phonopy, phonon spectrum and thermal properties from given force constants (28 atoms): 8 s on 4 vCPUs (AMD EPYC).", "phonopy, phonon density of states from given force constants (28 atoms): 4 s on 4 vCPUs (AMD EPYC).", "phonopy, phonon dispersion from given force constants (28 atoms): 2 s on 4 vCPUs (AMD EPYC).", "Together these used 19 vCPU-hours."]}}